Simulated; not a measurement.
{"formula": "Li3PuN3", "space_group": "I4/mmm", "property": "magnetic ground state among collinear orders", "method": {"name": "r²SCAN", "program": "dft", "known_error": "On compounds of Ce, Yb and the actinides in our tests, it told rightly whether a magnet has a net moment or is an antiferromagnet in 29 of 41, and gave moments to 30 of 43 that have no magnetic order."}, "notes": ["The moments are spins alone, and a site's is that within a sphere whose radius is about 0.4 of its atom's shortest bond.", "A label such as Pu2 counts that element's sites, in the structure's order.", "The values with spin–orbit coupling rest on a further run, with no atom moved and the spins started along c. All the others leave it out. A small change in an actinide's spin doesn't show that the coupling matters little.", "The polarisation is averaged over about 0.1 eV.", "A partly filled 5f shell has several states in r²SCAN, and a calculation can end in one that is up to 0.1 eV per atom above the lowest, with another gap and another ranking of the magnetic orders. In our tests, r²SCAN's volumes for metals with moments on plutonium ran from 6% too small to 10% too large. An order of the 5f electrons can distort a crystal far more here than it really does: in our tests it strained a cubic one by 3.5%.", "The moments on plutonium are the spins alone, without the orbital moment, which opposes the spin and is usually as large or larger. The real moments on plutonium, and their order, may be quite different, and in many such metals they vanish.", "r²SCAN can give a metal moments that are too large, or that the real one lacks, and can choose the wrong order."], "caution": "Some of these results are doubtful; see the notes after them.", "structure": {"cell": {"a": 6.11, "c": 8.614}, "sites": [["Li", "4c", 0, 0.5, 0], ["Li", "8f", 0.25, 0.25, 0.25], ["Pu", "2a", 0, 0, 0], ["Pu", "2b", 0, 0, 0.5], ["N", "4e", 0, 0, 0.2329], ["N", "8h", 0.2663, 0.2663, 0]], "relaxed_in": "r²SCAN", "starting_structure": "a calculated one from the Alexandria database"}, "values": {"magnetic_order": "ferrimagnetic", "kind_of_order_is_decided_in_this_method": false, "net_moment_μB_per_formula_unit": 1.0, "magnetisation_T": 0.14, "site_moments_μB": {"Pu2": -0.83, "Pu1": 2.7, "N1": -0.12}, "spin_polarisation_at_fermi_level_percent": 100, "whole_band_gap_of_the_insulating_spin_eV": 1.12, "with_spin_orbit": {"sizes_of_spin_moments_μB": {"Pu": {"from": 0.74, "to": 2.51}}, "net_spin_moment_μB_per_formula_unit": 0.94}, "without_it_on_the_same_k_points": {"sizes_of_spin_moments_μB": {"Pu": {"from": 0.82, "to": 2.7}}, "net_spin_moment_μB_per_formula_unit": 1.0}, "list_of_orders": [{"order": "parallel spins (2.4 μB on Pu)", "energy_meV_per_magnetic_atom": 0}, {"order": "parallel spins", "energy_meV_per_magnetic_atom": 12.3}, {"order": "spins opposed in 2/3 of the Pu–Pu pairs at 4.32 Å (2.4 μB on Pu)", "energy_meV_per_magnetic_atom": 40}, {"order": "spins opposed in 1/3 of the Pu–Pu pairs at 4.32 Å (2.4 μB on Pu)", "energy_meV_per_magnetic_atom": 46}]}, "ground_state": {"method": "r²SCAN", "program": "dft", "energy_above_hull_meV_per_atom": 0}, "notes_on_the_results": {"notes": ["By their coarse meshes of k-points, the list's energies can be several meV off.", "The crystal's relaxation began in space group Pm-3m with 7 atoms in the primitive cell, and didn't keep that symmetry.", "The magnetic order is undecided, since the orders that were compared may have ended in different structures or states. The values are for the one that ends lowest. Spins are opposed in all of the Pu1–Pu2 pairs at 4.32 Å and in none of the Pu1–Pu1 pairs at 6.10 Å. The pairs that N bridges at over 140° are Pu–N–Pu at 4.32 Å (180°), all opposed.", "This is the lowest state found from 18 collinear starts. The list's distances and energies, per Pu, are from rougher runs with fewer k-points, on one structure from earlier in the search, far from the final one. With the two compared states relaxed and with the full k-points, the best other state whose large spins aren't parallel lies 163 meV per Pu higher.", "The starting structure's symmetry leaves electrons in a partly filled degenerate level, so strains that split it were tried too, and led to this state.", "Spin–orbit coupling, which the search of orders leaves out, splits an f shell's levels by itself, so the real crystal may gain nothing by distorting.", "The spins lie far apart for so large a coupling. So the final difference probably comes from a distortion or a state that only one of the orders reached.", "It is a half-metal, with its gap in the minority spin. DFT can miss strong correlation in the 5f bands of plutonium, so the real states at the Fermi level may be quite different.", "The ground state's bands, in r²SCAN, touch or overlap only slightly, and that functional can close a real gap."]}}